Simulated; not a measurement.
{"formula": "Ti6Nb2Pd", "space_group": "P-1", "property": "plasma frequency and Fermi velocity", "method": {"name": "r²SCAN", "program": "The DFT code and BoltzTraP2 26.3.1", "known_error": "In our tests on 28 metals, its plasma frequencies missed the measured ones by 13% in the median and were mostly too high, most of all in the magnets Fe and FeSn, at 1.7 and 2.6 times the measured."}, "notes": ["BoltzTraP2 interpolated the bands from 7736 irreducible k-points. The sums over the Fermi surface are at 300 K, without spin–orbit coupling. The plasma frequency is Drude's, unscreened. All electrons are taken to have one mean free path λ, which isn't calculated. Correlations that make electrons heavier are left out.", "These are the figures of the magnetic order that is given, and can change much with that order."], "caution": "The crystal's structure or ground state is in some doubt; see the notes after the results.", "structure": {"cell": {"a": 5.355, "b": 7.098, "c": 9.144, "alpha": 108.46, "beta": 90.99, "gamma": 110.79}, "sites": [["Ti", "2i", 0.0669, 0.2181, 0.2991], ["Ti", "2i", 0.1645, 0.6515, 0.9087], ["Ti", "2i", 0.1616, 0.6629, 0.4185], ["Ti", "2i", 0.2743, 0.1139, 0.5342], ["Ti", "2i", 0.2784, 0.0969, 0.0146], ["Ti", "2i", 0.4059, 0.5575, 0.1452], ["Nb", "2i", 0.0296, 0.2104, 0.8039], ["Nb", "2i", 0.4999, 0.0023, 0.747], ["Pd", "2i", 0.3734, 0.5529, 0.6388]], "relaxed_in": "r²SCAN", "starting_structure": "a calculated one from the Alexandria database"}, "values": {"plasma_frequency_eV": 1.87, "rms_fermi_velocity_1e5_m_per_s": 1.35, "resistivity_times_mean_free_path_1e-16_ohm_m2": 20.9, "lowest_plasma_frequency_eV": 1.54, "highest_plasma_frequency_eV": 2.17, "resistivity_times_mean_free_path_along_best_axis_1e-16_ohm_m2": 16.7, "resistivity_times_mean_free_path_along_worst_axis_1e-16_ohm_m2": 28.4}, "ground_state": {"method": "r²SCAN", "program": "dft", "energy_above_hull_meV_per_atom": 66, "magnetic_order": "antiferromagnetic"}, "notes_on_the_results": {"notes": ["The plasma frequency is 2.17 eV at 23° from [110], 1.85 at 4° from [1−11] and 1.54 at 7° from [1−1−1], with a root mean square of 1.87. On their own k-mesh, these sums have 1.24 states per eV and atom at the Fermi level.", "The resistivity times λ is 16.7 × 10⁻¹⁶ Ω m² at 20° from [110], 20.7 at 5° from [1−11] and 28.4 at 9° from [1−1−1], with a harmonic mean of 20.9.", "The remaining notes are on the crystal's structure and ground state.", "DFT often gives a metal weak moments that the real one lacks, so this one's may not be real."]}, "run_times": {"this_property": ["r²SCAN single point with band energies, 35 runs (18 atoms, 315 k-points, spin-polarised): from 2.5 min to 10 min (both of those: bands at 407 k-points) on 16 vCPUs, summing to 3.3 h.", "BoltzTraP2, band interpolation and Boltzmann transport, 4 runs (18 atoms, 30 bands): from 7 s (148 irreducible k-points) to 45 s (2,851 irreducible k-points) on 4 vCPUs (AMD EPYC), summing to 69 s.", "BoltzTraP2, band interpolation and Boltzmann transport (18 atoms, 30 bands, 7,736 irreducible k-points): 2.3 min on 32 vCPUs (AMD EPYC).", "Together these used 54 vCPU-hours."]}}